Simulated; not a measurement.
{"formula": "CuInHfS4", "space_group": "Imma", "property": "point defect", "of": {"defect": "S vacancy", "site": ["S", "8i", 0.2469, 0.25, 0.0085]}, "method": {"name": "r²SCAN supercell at one k-point, searched from several starting structures in PBEsol, corrected for its size, and set against HSE06's band edges", "program": "VASP 6.6.1, with our DFT code for the band edges and the permittivity, and pydefect 0.10.1 for the correction", "known_error": "Seven anion vacancies' levels were 0.6 eV from measured ones on average; formation energies were 0.5 eV off for Schottky and Frenkel pairs, nearly all in halides, and a like calculation of neutral oxygen vacancies was 0.8 eV off."}, "notes": ["Charges from +2 to 0 were calculated, in a supercell of 56 atoms whose images lie 10.4 Å apart. There, at one mean-value k-point, away from Γ, VASP relaxed eight defect structures with PBEsol, and then, with r²SCAN, the best at each charge that the defect held. A relaxation stops, often at its first step in the second functional, once it is predicted to gain under 4 meV more in the first or 8 meV in the second, and that gain is counted. One that runs out of steps may have up to 50 meV left. The size correction (after Kumagai and Oba) uses a static permittivity of 16 to 31 by axis, from our DFT code's perturbation theory with r²SCAN. That functional gives this crystal a direct gap of only 0.54 eV, so the permittivity is a rough one, from a coarse k-mesh that avoids the points of high symmetry. Of two sites it is on the one that is lowest at a charge of +2, by 0.24 eV in PBEsol. Its other charges were started only there, and on another site its levels may differ.", "Only the nearest neighbours are listed, so longer bonds may be left out.", "The remaining notes are on the crystal's structure and ground state.", "r²SCAN puts Cu's and Ag's filled d levels too high, so such a compound's gap is typically 0.6 to 1.1 eV too narrow, and can close."], "caution": "Some of these results are doubtful; see the notes after them.", "values": {"host_band_gap_eV": 1.3, "stable_charges": [2, 0], "further_charges_may_be_stable": true, "transition_levels": [{"charges": "+2/0", "above_valence_band_eV": 1.1, "below_conduction_band_eV": 0.2}], "formation_energy_with_fermi_level_at_valence_band_top_eV": {"+2": -0.49, "0": 1.71}, "formation_energy_with_fermi_level_in_mid_gap_eV": 0.8, "growth_for_these_energies": {"favours_the_defect": "most", "chemical_potentials_from_elements_at_0_K_eV": {"S": -1.16}, "in_equilibrium_with": ["the phases into which the crystal would decompose, in its place", "elemental Cu", "solid CuInS₂ from the Materials Project", "solid InS from the Materials Project"]}, "opposite_growth": {"chemical_potentials_from_elements_at_0_K_eV": {"S": -0.07}, "in_equilibrium_with": ["the phases into which the crystal would decompose, in its place", "solid HfS₂ from the Materials Project", "solid HfS₃ from the Materials Project"], "adds_to_formation_energy_eV": 1.08}}, "structure": {"cell": {"a": 7.321, "b": 7.398, "c": 10.643}, "sites": [["Cu", "4e", 0, 0.25, 0.6203], ["In", "4a", 0, 0, 0], ["Hf", "4c", 0.25, 0.25, 0.25], ["S", "8h", 0, 0.0093, 0.2546], ["S", "8i", 0.2469, 0.25, 0.0085]], "relaxed_in": "r²SCAN", "starting_structure": "a calculated one from the Alexandria database"}, "ground_state": {"method": "r²SCAN", "program": "our DFT code", "energy_above_hull_meV_per_atom": 26, "magnetic_order": "none"}, "notes_on_the_results": {"notes": ["Aligned by the mean electrostatic potential, HSE06's valence-band top lies 0.60 eV below r²SCAN's, and its conduction-band bottom 0.14 eV above r²SCAN's, whose gap is 0.56 eV with the supercell's settings. These values leave out spin–orbit coupling, which hardly changes the ground state's gap. Unless it is said below, a deep level stays put while those edges move, so its depth changes by that edge's shift.", "The level (+2/0) takes more than one electron at once (negative U), and there the charge +1 lies 0.16 eV higher by a hydrogen-like estimate.", "At a charge of +2, its nearest Cu (at first 2.31 Å away) moves about 0.7 Å outwards, its nearest Hf (at first 2.57 Å away) moves about 0.4 Å outwards, and its 2 nearest In (at first 2.59 Å away) move about 0.25 Å outwards. At a charge of 0, one In atom nearby moves 1.2 Å towards the site, and then has 4 S at 2.66 to 3.10 Å and 1 In at 3.20 Å.", "These energies put the crystal 26 meV per atom above its competing phases of other formulas, which is within the functional's error, so it is taken as level with them, which narrows the chemical potentials' range or fixes them.", "No run was made at a negative charge, since the search stops where PBEsol shows no level of the defect's own for more electrons, so such a state isn't ruled out.", "With the Fermi level less than 0.25 eV above the valence-band top its energy is below zero, so it would form until it had pushed the Fermi level back."]}, "run_times": {"this_property": ["Our DFT code, r²SCAN single point (14 atoms, 45 k-points): 16 s on 4 vCPUs (Intel Xeon).", "Our DFT code, HSE06 single point (14 atoms, 4×4×4 k-mesh): 1.7 min on 16 vCPUs (Intel Xeon).", "Our DFT code, r²SCAN single point with band energies (14 atoms, 4×4×4 k-mesh, bands at 4 k-points): 14 s on 4 vCPUs (Intel Xeon).", "Our DFT code, r²SCAN DFPT permittivity and Born charges with their ground state (14 atoms, 3×3×3 k-mesh): 4.8 min on 16 vCPUs (Intel Xeon).", "Our DFT code, r²SCAN DFPT Γ-point phonons with their ground state (14 atoms, 3×3×3 k-mesh): 13 min on 16 vCPUs (Intel Xeon).", "pydefect, finite-size charge corrections, 6 runs: 2 to 3 s each on 4 vCPUs (AMD EPYC), summing to 13 s.", "Its runs, timed or not, include those on the perfect crystal, and any on an element, but not those behind its hull of competing phases."]}}